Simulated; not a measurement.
{"formula": "CsMnZr6I14", "space_group": "Cmce", "property": "band gap", "method": {"name": "HSE06, without phonons or spin–orbit coupling, but for the values that name the coupling", "program": "dft", "known_error": "In our tests on eight compounds of Cr, Fe, Co or Ni without moments, HSE06's gap was always wider than the measured one, by 0.5 to 2.3 eV, about as much as it lay above plain r²SCAN's."}, "notes": ["The change that spin–orbit coupling makes to the gap is from HSE06 made self-consistent with it.", "Coordinates of k are in the reciprocal axes of the conventional cell."], "structure": {"cell": {"a": 16.135, "b": 14.437, "c": 13.162}, "sites": [["Cs", "4a", 0, 0, 0], ["Mn", "4b", 0.5, 0, 0], ["Zr", "8f", 0, 0.14, 0.3967], ["Zr", "16g", 0.1103, 0.0677, 0.6111], ["I", "8d", 0.2471, 0, 0], ["I", "8e", 0.25, 0.3459, 0.25], ["I", "8f", 0, 0.1606, 0.7603], ["I", "16g", 0.1253, 0.0886, 0.2484], ["I", "16g", 0.1257, 0.2456, 0.5052]], "relaxed_in": "r²SCAN+rVV10", "starting_structure": "a measured one from the Crystallography Open Database"}, "values": {"band_gap_eV": 1.62, "gap_type": "indirect", "valence_top_at": "Γ", "conduction_bottom_at": "zone-boundary point k = (1, 0, 0)", "least_direct_gap_eV": 1.68, "least_direct_gap_at": "zone-boundary point k = (1, 0, 0)", "band_gap_with_spin_orbit_eV": 1.6, "least_direct_gap_with_spin_orbit_eV": 1.66}, "ground_state": {"method": "r²SCAN+rVV10", "program": "dft", "energy_above_hull_meV_per_atom": 0, "band_gap_eV": 1.11, "band_gap_with_spin_orbit_eV": 1.09, "magnetic_order": "none"}, "run_times": {"this_property": ["HSE06 single point (44 atoms, 4 k-points): 70 s on 32 vCPUs (Intel Xeon).", "HSE06+SOC single point (44 atoms, 4 k-points): 9.7 min on 32 vCPUs (Intel Xeon).", "Together these used 5.8 vCPU-hours."]}}